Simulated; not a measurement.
{"formula": "Cs4RbPu3O12", "space_group": "I4/mmm", "property": "magnetic ground state among collinear orders", "method": {"name": "r²SCAN", "program": "dft", "known_error": "On compounds of Ce, Yb and the actinides in our tests, it told rightly whether a magnet has a net moment or is an antiferromagnet in 29 of 41, and gave moments to 30 of 43 that have no magnetic order."}, "notes": ["The moments are spins alone, and a site's is that within a sphere whose radius is about 0.4 of its atom's shortest bond.", "A label such as Pu2 counts that element's sites, in the structure's order.", "The values with spin–orbit coupling rest on a further run, with no atom moved and the spins started along c. All the others leave it out. A small change in an actinide's spin doesn't show that the coupling matters little.", "A partly filled 5f shell has several states in r²SCAN, and a calculation can end in one that is up to 0.1 eV per atom above the lowest, with another gap and another ranking of the magnetic orders. An order of the 5f electrons can distort a crystal far more here than it really does: in our tests it strained a cubic one by 3.5%.", "The moments on plutonium are the spins alone, without the orbital moment, which opposes the spin and is usually as large or larger. The real moments on plutonium, and their order, may be quite different, or they may vanish.", "r²SCAN puts the filled 5f levels of plutonium too high and the empty ones too low, so the real gap may be much wider than r²SCAN's, as it was by 1.5 to 2 eV in our tests of three dioxides.", "With spin–orbit coupling a gap in r²SCAN is usually too narrow, so it needn't be nearer the real one than the gap without."], "caution": "Some of these results are doubtful; see the notes after them.", "values": {"magnetic_order": "ferrimagnetic", "kind_of_order_is_decided_in_this_method": true, "net_moment_μB_per_formula_unit": 3.0, "magnetisation_T": 0.097, "site_moments_μB": {"Pu2": 1.84, "Pu1": -1.02, "O1": -0.16, "O3": -0.09, "O2": 0.04}, "with_spin_orbit": {"sizes_of_spin_moments_μB": {"Pu": {"from": 0.94, "to": 1.69}, "O": {"from": 0.01, "to": 0.14}}, "net_spin_moment_μB_per_formula_unit": 2.8}, "without_it_on_the_same_k_points": {"sizes_of_spin_moments_μB": {"Pu": {"from": 1.02, "to": 1.84}, "O": {"from": 0.01, "to": 0.16}}, "net_spin_moment_μB_per_formula_unit": 3.0}, "list_of_orders_from_another_structure_or_filling": [{"order": "the ground state's order (spins opposed in none of the Pu2–Pu2 pairs at 4.47 Å and all of the Pu1–Pu2 pairs at 4.49 Å)", "energy_meV_per_magnetic_atom": -4.4}, {"order": "spins opposed in none of the Pu2–Pu2 pairs at 4.47 Å and half of the Pu1–Pu2 pairs at 4.49 Å", "energy_meV_per_magnetic_atom": -1.0}, {"order": "parallel spins", "energy_meV_per_magnetic_atom": 0}, {"order": "spins opposed in all of the Pu2–Pu2 pairs at 4.47 Å and all of the Pu1–Pu2 pairs at 4.49 Å", "energy_meV_per_magnetic_atom": 9.1}]}, "structure": {"cell": {"a": 8.982, "c": 8.944}, "sites": [["Cs", "8f", 0.25, 0.25, 0.25], ["Rb", "2a", 0, 0, 0], ["Pu", "2b", 0, 0, 0.5], ["Pu", "4c", 0, 0.5, 0], ["O", "4d", 0, 0.5, 0.25], ["O", "4e", 0, 0, 0.2959], ["O", "8i", 0.2987, 0, 0], ["O", "8j", 0.2607, 0.5, 0]], "relaxed_in": "r²SCAN", "starting_structure": "a calculated one from the Alexandria database"}, "ground_state": {"method": "r²SCAN", "program": "dft", "energy_above_hull_meV_per_atom": 10}, "notes_on_the_results": {"notes": ["By their coarse meshes of k-points, the list's energies can be several meV off.", "The runs in the list of orders had another structure, spin state or filling of the orbitals than the ground state, so their energies don't measure the coupling of its spins.", "The crystal's relaxation began in space group Im-3m with 20 atoms in the primitive cell, and didn't keep that symmetry.", "Spins are parallel out to 4.47 Å, and opposed in all of the Pu1–Pu2 pairs at 4.49 Å and in all at 6.34 Å. The pairs that O bridges at over 140° are Pu–O–Pu at 4.47 Å (180°), all parallel; and Pu–O–Pu at 4.49 Å (180°), all opposed.", "This is the lowest state found from 20 collinear starts. The list's distances and energies, per Pu, are from rougher runs with fewer k-points, on one structure close to the final one. With the two compared states relaxed and with the full k-points, this state lies 4.4 meV per Pu below parallel spins. The list leaves out further states, from +13.6 up.", "The starting structure's symmetry leaves electrons in a partly filled degenerate level, so strains that split it were tried too, and led to this state.", "Parallel spins gain 61 meV per Pu on leaving the crystal's symmetry, under which the electrons share a degenerate level's orbitals equally. That comes from filling some of those orbitals rather than others, together with the distortion, and mostly from the filling if the atoms hardly move. The comparison of the orders allows for it.", "Spin–orbit coupling, which the search of orders leaves out, splits an f shell's levels by itself, so the real crystal may gain nothing by distorting."]}}